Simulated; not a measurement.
{"material": "amorphous SiO₂/largely crystalline HfO₂ with an oxide layer of 50% Ra and 50% Th", "family": "dipole layers between amorphous silica and largely crystalline hafnia", "design": {"dopant": "Ra", "codopant": "Th", "share": 50}, "added_cations_1e14_per_cm2": {"Ra": 3.63, "Th": 3.63}, "method": "Learned potentials made this structure. NEP89 quenched the two films, and PET-MAD relaxed them, and then, with every mass set to 25 u, melted the middle of the stack at 5000 K, held it at 3200 K for 4.5 ps, cooled it to 1400 K in 9 ps and then to 100 K, and relaxed it. r²SCAN at 500 eV (PAW, Γ point, dipole correction) then relaxed it for up to 12 steps, towards 0.12 eV/Å. Atoms tagged 0 stayed where the potentials put them, and those tagged 2 moved as one body. The undoped stacks' and crystalline oxides' values were calculated beforehand in the DFT code, with the same PAW files. A threshold shift is the vacuum step of a blank, which is the same stack with a layer of HfO₂, less this stack's.", "check_against_measurements": "This method missed its check: for six elements, differences between mean shifts were 0.32 V off, where 0.25 was allowed and predicting no change gives 0.44. That supports a large change's direction, and not its size. The other quantities are unchecked. No measured shift was compared for Ra. No measured shift was compared for Th.", "limits": "There is no silicon channel, gate metal or fixed charge, and the layer was put at the interface by hand. The potentials have no explicit long-range electrostatics. PET-MAD's energies favour large dipoles more than r²SCAN's do, so it probably exaggerates differences between layers. The slab's free faces can set its gap. The melt's height is fixed by an assumed volume for each oxide, which the added thickness mostly repeats.", "note": "This is one small glass. Its step scatters from glass to glass by 0.6 to 1.2 V, depending on the layer, so only the mean of many is a prediction. A state's shares are as the DFT code divides it among the atoms, and another division would give other shares.", "zero_of_the_shifts": "The blank only adds HfO₂ to HfO₂, which should shift nothing, yet its vacuum step lies 0.26 ± 0.05 V from that of the stack with no layer, for an unknown cause. So the zero of these shifts is unsure by about that much, and those from the blank were mostly more negative than the measured ones.", "threshold_shift_of_all_cells_V": {"mean": -0.759, "standard_error": 0.076, "cells": 128, "mean_from_the_stack_with_no_layer": -0.494}, "r2SCAN": {"vacuum_step_hafnia_less_silica_eV": -0.355, "slab_gap_eV": 3.649, "highest_filled_state_shares": {"Si": 0.0, "O": 0.92, "Hf": 0.03, "Th": 0.0, "Ra": 0.04}, "lowest_empty_state_shares": {"Si": 0.08, "O": 0.52, "Hf": 0.01, "Th": 0.31, "Ra": 0.08}, "threshold_shift_V": -0.496, "largest_force_left_eV_per_angstrom": 0.361, "dopants": {"Ra": {"effective_coordination_number": 5.95, "oxygen_bond_angstrom": 2.775, "share_of_its_oxygens_on_Si": 0.33, "share_of_its_oxygens_on_Hf": 0.57}, "Th": {"effective_coordination_number": 5.07, "oxygen_bond_angstrom": 2.286, "share_of_its_oxygens_on_Si": 0.58, "share_of_its_oxygens_on_Hf": 0.37}}, "Si_O_Si_bridges": 42, "oxygens_on_one_Si": 12, "O_O_bonds": 0}, "structure_from_the_learned_potentials": {"cell_angstrom": [10.5, 10.5, 30.0], "elements": "Si O Si O O O O O O Si O O O O Si Si O Si O Si O O O O Si O Si Si O O Si O O Si Si Si O O O Si O Si O O O Si Si Si Si O O O O O O O O O O O Si Si O O Si O O Si O O O O O O O Hf Hf O O Hf O O O Hf O O Hf O Hf O O Hf O Hf O O Hf Hf O O Hf O O Hf O O O O Hf Hf Hf O O O O O Hf O Hf O O O O O O O O Hf Hf O O O Hf Hf Hf O O O O O O Hf Hf O Th O Th Ra Ra O O O O O O O O Th Th Ra O Ra O O", "tags": "00010100001101010001111001111001111101100101001000011001000111011110001111212111112121212121211111221211212122221112212222211211122122121222122211111111111111111111", "positions_angstrom": [[9.522, 5.212, 6.533], [1.116, 10.161, 7.744], [8.882, 2.516, 6.526], [3.002, 6.964, 12.241], [2.77, 6.05, 5.701], [2.125, 2.006, 14.26], [8.828, 3.955, 5.749], [6.67, 3.954, 9.099], [2.35, 8.626, 5.818], [1.227, 9.735, 6.154], [9.534, 7.034, 10.614], [7.824, 6.708, 12.638], [7.623, 1.512, 6.259], [4.181, 8.121, 10.278], [9.323, 7.994, 6.473], [3.252, 4.389, 9.286], [2.025, 3.406, 5.438], [4.542, 7.228, 8.984], [2.175, 1.933, 7.489], [3.37, 0.279, 11.073], [7.239, 9.418, 10.631], [0.599, 1.818, 9.483], [3.09, 1.564, 11.999], [5.944, 7.46, 8.165], [6.15, 8.318, 6.785], [2.628, 9.518, 11.784], [9.433, 6.714, 12.237], [10.333, 8.012, 9.584], [2.84, 0.392, 9.576], [8.635, 5.38, 7.901], [1.447, 2.0, 6.032], [8.496, 1.176, 10.724], [4.948, 0.117, 10.949], [6.169, 9.936, 11.756], [1.962, 2.524, 12.721], [0.409, 3.233, 10.303], [1.71, 0.561, 5.311], [4.208, 3.118, 9.634], [1.429, 7.855, 10.05], [3.375, 7.465, 6.269], [9.518, 6.581, 5.69], [7.555, 1.833, 11.919], [7.717, 8.217, 6.365], [4.219, 5.714, 9.641], [3.365, 7.484, 7.894], [2.111, 4.739, 6.414], [3.996, 6.425, 15.732], [8.258, 4.146, 8.876], [6.875, 0.624, 7.425], [3.033, 4.495, 7.71], [9.944, 7.774, 7.979], [8.153, 2.757, 13.01], [0.609, 2.711, 11.871], [5.924, 9.937, 6.877], [8.842, 2.826, 8.124], [6.833, 0.562, 12.708], [4.935, 7.755, 5.814], [0.576, 4.932, 6.913], [10.242, 9.147, 5.784], [9.841, 9.523, 9.953], [8.424, 10.29, 9.874], [5.764, 2.68, 9.555], [5.98, 1.523, 8.418], [10.417, 7.608, 13.201], [2.695, 8.042, 11.075], [9.464, 4.016, 10.086], [5.584, 8.813, 12.727], [1.67, 0.915, 8.641], [10.326, 1.927, 6.154], [8.086, 10.448, 8.27], [1.768, 4.177, 9.983], [2.74, 3.962, 12.781], [8.33, 3.613, 20.322], [8.175, 9.348, 17.462], [1.462, 4.685, 24.685], [1.603, 10.269, 19.28], [8.467, 6.13, 23.155], [2.581, 6.687, 18.844], [1.548, 1.132, 20.901], [10.199, 7.756, 20.567], [0.514, 4.805, 15.378], [3.251, 1.272, 18.852], [6.71, 2.294, 22.679], [10.16, 2.544, 20.462], [1.456, 2.241, 24.622], [6.754, 6.337, 19.019], [3.211, 3.537, 24.261], [10.228, 6.43, 18.992], [6.712, 3.544, 24.265], [4.946, 1.128, 20.971], [4.965, 9.935, 24.681], [3.218, 2.517, 20.438], [10.209, 7.537, 22.664], [3.091, 7.598, 20.515], [6.815, 1.038, 18.99], [2.652, 7.318, 15.584], [8.596, 10.31, 19.197], [4.971, 0.009, 18.878], [6.715, 10.264, 22.868], [8.468, 9.942, 24.679], [6.744, 2.327, 20.55], [3.215, 5.008, 22.869], [2.961, 3.929, 18.666], [6.788, 7.5, 20.637], [10.212, 10.263, 22.858], [1.69, 10.187, 17.22], [3.21, 2.287, 22.673], [8.494, 6.308, 20.959], [4.965, 0.878, 23.159], [10.215, 8.791, 24.247], [1.463, 0.875, 23.146], [10.204, 2.291, 22.668], [5.865, 4.639, 13.475], [1.408, 6.297, 21.069], [10.344, 9.148, 19.001], [8.463, 2.249, 24.631], [4.965, 6.126, 23.158], [6.149, 8.894, 19.347], [3.216, 8.789, 24.251], [6.725, 7.542, 22.673], [3.219, 7.535, 22.669], [3.217, 10.26, 22.861], [4.959, 4.687, 24.689], [4.916, 6.72, 21.034], [8.511, 1.128, 21.001], [1.465, 7.494, 24.617], [1.451, 3.619, 20.748], [1.407, 5.144, 19.372], [8.455, 5.166, 18.838], [8.475, 7.498, 24.63], [6.714, 5.014, 22.876], [8.437, 8.868, 20.618], [8.463, 0.882, 23.153], [1.464, 6.121, 23.151], [5.078, 4.159, 17.954], [4.958, 2.244, 24.635], [10.207, 1.165, 18.977], [4.97, 7.495, 24.628], [8.464, 4.692, 24.686], [10.214, 5.008, 22.865], [5.148, 3.473, 19.915], [6.72, 8.792, 24.257], [10.21, 3.538, 24.257], [1.466, 9.935, 24.672], [5.604, 6.664, 12.685], [5.118, 9.737, 17.048], [1.445, 5.813, 13.743], [0.074, 7.937, 16.734], [3.386, 9.83, 15.171], [8.33, 6.354, 16.984], [7.052, 4.005, 17.843], [3.49, 9.306, 19.529], [3.568, 5.076, 14.928], [5.254, 7.179, 14.951], [10.044, 5.246, 12.606], [6.265, 2.448, 11.076], [4.701, 2.987, 16.343], [6.602, 7.823, 17.233], [4.488, 3.195, 14.178], [1.312, 2.526, 16.829], [10.312, 3.915, 18.717], [8.475, 4.471, 14.769], [1.434, 8.828, 20.814], [4.72, 6.014, 17.132]]}, "structure_after_r2SCAN": {"cell_angstrom": [10.5, 10.5, 30.0], "elements": "Si O Si O O O O O O Si O O O O Si Si O Si O Si O O O O Si O Si Si O O Si O O Si Si Si O O O Si O Si O O O Si Si Si Si O O O O O O O O O O O Si Si O O Si O O Si O O O O O O O Hf Hf O O Hf O O O Hf O O Hf O Hf O O Hf O Hf O O Hf Hf O O Hf O O Hf O O O O Hf Hf Hf O O O O O Hf O Hf O O O O O O O O Hf Hf O O O Hf Hf Hf O O O O O O Hf Hf O Th O Th Ra Ra O O O O O O O O Th Th Ra O Ra O O", "tags": "00010100001101010001111001111001111101100101001000011001000111011110001111212111112121212121211111221211212122221112212222211211122122121222122211111111111111111111", "positions_angstrom": [[9.522, 5.212, 6.533], [1.116, 10.161, 7.744], [8.882, 2.516, 6.526], [2.796, 6.931, 12.119], [2.77, 6.05, 5.701], [2.061, 2.221, 14.175], [8.828, 3.955, 5.749], [6.67, 3.954, 9.099], [2.35, 8.626, 5.818], [1.227, 9.735, 6.154], [9.376, 7.044, 10.53], [7.482, 6.726, 12.411], [7.623, 1.512, 6.259], [4.108, 8.124, 10.247], [9.323, 7.994, 6.473], [3.264, 4.395, 9.283], [2.025, 3.406, 5.438], [4.542, 7.228, 8.984], [2.175, 1.933, 7.489], [3.343, 0.246, 11.015], [7.202, 9.414, 10.549], [0.646, 1.83, 9.528], [2.937, 1.502, 11.905], [5.944, 7.46, 8.165], [6.15, 8.318, 6.785], [2.541, 9.504, 11.706], [9.093, 6.731, 12.144], [10.246, 8.014, 9.581], [2.879, 0.344, 9.493], [8.635, 5.38, 7.901], [1.447, 2.0, 6.032], [8.489, 1.192, 10.705], [4.922, 0.118, 10.966], [6.155, 9.876, 11.719], [2.06, 2.667, 12.61], [0.419, 3.285, 10.28], [1.71, 0.561, 5.311], [4.207, 3.117, 9.616], [1.345, 7.835, 9.973], [3.375, 7.465, 6.269], [9.518, 6.581, 5.69], [7.535, 1.795, 11.932], [7.717, 8.217, 6.365], [4.241, 5.714, 9.64], [3.365, 7.484, 7.894], [2.111, 4.739, 6.414], [3.398, 6.692, 15.515], [8.258, 4.146, 8.876], [6.875, 0.624, 7.425], [3.033, 4.495, 7.71], [9.944, 7.774, 7.979], [8.113, 2.716, 13.033], [0.646, 2.928, 11.873], [5.924, 9.937, 6.877], [8.842, 2.826, 8.124], [6.882, 0.467, 12.656], [4.935, 7.755, 5.814], [0.576, 4.932, 6.913], [10.242, 9.147, 5.784], [9.83, 9.542, 9.956], [8.409, 10.302, 9.876], [5.767, 2.673, 9.563], [5.98, 1.523, 8.418], [10.049, 7.633, 13.127], [2.593, 8.039, 10.986], [9.478, 4.039, 10.046], [5.534, 8.747, 12.635], [1.67, 0.915, 8.641], [10.326, 1.927, 6.154], [8.086, 10.448, 8.27], [1.763, 4.234, 9.93], [2.958, 4.005, 12.603], [7.766, 3.893, 20.195], [7.543, 9.634, 17.057], [0.774, 4.941, 24.305], [0.924, 10.525, 18.935], [7.78, 6.386, 22.775], [1.804, 7.008, 18.462], [0.831, 1.388, 20.568], [9.512, 8.038, 20.184], [0.231, 5.038, 15.281], [2.574, 1.58, 18.551], [6.022, 2.551, 22.299], [9.532, 2.774, 20.121], [0.768, 2.498, 24.242], [5.957, 6.458, 18.711], [2.523, 3.794, 23.882], [9.536, 6.686, 18.664], [6.024, 3.801, 23.886], [4.317, 1.381, 20.588], [4.277, 10.192, 24.302], [2.582, 2.821, 20.133], [9.521, 7.793, 22.284], [2.386, 7.875, 20.131], [6.155, 1.259, 18.624], [2.001, 7.444, 15.215], [7.958, 10.584, 18.795], [4.291, 0.291, 18.517], [6.027, 10.52, 22.488], [7.78, 10.198, 24.3], [6.133, 2.623, 20.133], [2.527, 5.265, 22.49], [2.413, 4.308, 18.542], [6.06, 7.749, 20.253], [9.524, 10.52, 22.478], [1.052, 10.432, 16.907], [2.522, 2.544, 22.294], [7.78, 6.567, 20.571], [4.278, 1.135, 22.78], [9.527, 9.047, 23.868], [0.775, 1.132, 22.767], [9.516, 2.547, 22.288], [5.729, 4.809, 13.784], [0.73, 6.556, 20.706], [9.682, 9.406, 18.659], [7.776, 2.505, 24.251], [4.278, 6.383, 22.778], [5.408, 9.102, 18.936], [2.529, 9.046, 23.872], [6.038, 7.799, 22.293], [2.531, 7.792, 22.289], [2.529, 10.516, 22.481], [4.271, 4.944, 24.31], [4.197, 6.961, 20.647], [7.84, 1.356, 20.62], [0.777, 7.75, 24.237], [0.771, 3.879, 20.422], [0.718, 5.407, 19.037], [7.814, 5.397, 18.671], [7.787, 7.755, 24.25], [6.026, 5.271, 22.496], [7.715, 9.097, 20.18], [7.775, 1.139, 22.773], [0.776, 6.378, 22.771], [4.515, 4.786, 18.106], [4.27, 2.501, 24.255], [9.558, 1.428, 18.59], [4.282, 7.751, 24.248], [7.776, 4.949, 24.306], [9.526, 5.265, 22.486], [4.472, 3.857, 19.94], [6.032, 9.048, 23.878], [9.523, 3.795, 23.878], [0.778, 10.192, 24.292], [5.262, 6.605, 12.645], [4.476, 10.116, 16.66], [1.109, 5.797, 13.537], [-0.544, 8.108, 16.354], [2.613, 9.994, 14.844], [7.58, 6.525, 16.714], [6.389, 4.033, 17.992], [2.813, 9.584, 19.187], [3.208, 5.285, 14.736], [4.622, 7.504, 14.755], [9.678, 5.262, 12.515], [6.258, 2.428, 11.074], [4.133, 3.486, 16.558], [5.968, 8.135, 16.838], [4.314, 3.356, 14.478], [0.875, 2.71, 16.625], [9.625, 4.17, 18.407], [8.206, 4.49, 14.832], [0.752, 9.09, 20.479], [4.037, 6.471, 16.97]]}, "run_times": ["melt and quench of 2 cells with the learned potential PET-MAD, 64 runs (164 atoms): 2,146 to 8,077 s each on 4 vCPUs (AMD EPYC, Intel Xeon).", "r²SCAN relaxation, 128 runs (164 atoms): 296 to 2,464 s each on 16 vCPUs (AMD EPYC, Intel Xeon).", "HSE06 single point, 4 runs (164 atoms): 992 to 1,272 s each on 16 vCPUs (Intel Xeon)."]}